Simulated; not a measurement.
{"formula": "HfNbAs2Te2", "space_group": "Imm2", "property": "relaxed structure and formation energy", "method": {"name": "r²SCAN", "program": "dft", "known_error": "On compounds other than oxides and halides in our tests, it missed measured formation enthalpies by 0.06 eV per atom and volumes by 1.6% on average. Its competing phases and elements may have used any of our builds. Put on one zero, their energies agreed within 0.13 meV per atom in nine of ten, but about one magnetic run in fifty ended in another state."}, "notes": ["A learned potential took the relaxation's first steps, and DFT finished it. No distortion of lower symmetry was looked for, except any that an order of spins or orbitals brings, so the crystal may be unstable against one.", "The values with spin–orbit coupling rest on a further run, with no atom moved. All the others leave it out.", "The hull is built from a list of measured and predicted phases of these elements, in the same method. Most of those were relaxed by a learned potential and then loosely by DFT, which in a few left the potential's cell as it was.", "In our tests the cohesive energies of 22 transition metals missed by 0.4 eV per atom on average, and a compound carries its elements' errors in proportion.", "The states at the Fermi level are averaged over about 0.1 eV.", "A label such as Te1 counts that element's sites, in the structure's order.", "Our list of phases has no other structure of this formula, so none was compared."], "structure": {"cell": {"a": 3.691, "b": 5.489, "c": 13.114}, "sites": [["Hf", "2a", 0, 0, 0], ["Nb", "2a", 0, 0, 0.239], ["As", "4d", 0, 0.2589, 0.6244], ["Te", "2b", 0, 0.5, 0.3261], ["Te", "2b", 0, 0.5, 0.9092]], "relaxed_in": "r²SCAN", "before_relaxation": {"source": "a calculated one from the Open Quantum Materials Database", "space_group": "Imm2", "cell": {"a": 3.695, "b": 5.473, "c": 13.174}, "sites": [["Hf", "2a", 0, 0, 0], ["Nb", "2a", 0, 0, 0.2386], ["As", "4d", 0, 0.2547, 0.6237], ["Te", "2b", 0, 0.5, 0.3259], ["Te", "2b", 0, 0.5, 0.9087]]}}, "values": {"formation_energy_eV_per_atom": -0.71, "energy_above_hull_meV_per_atom": 91, "cohesive_energy_eV_per_atom": 4.56, "band_gap_eV": 0.0, "states_at_fermi_level_per_eV_per_atom": 0.38, "unenhanced_sommerfeld_coefficient_mJ_per_K2_per_mol_of_atoms": 0.88, "density_g_per_cm3": 8.45, "volume_Å3_per_atom": 22.14, "magnetic_order": "none", "formation_energy_with_spin_orbit_eV_per_atom": -0.706, "band_gap_with_spin_orbit_eV": 0.0, "states_at_fermi_level_with_spin_orbit_per_eV_per_atom": 0.38, "dimensions_of_bonding": 3, "is_polar": true, "nearest_neighbours_Å": {"As–As": 2.65, "Nb–As": 2.72, "Hf–As": 2.8, "Nb–Te": 2.9, "Hf–Te": 2.93}, "neighbours": {"Hf": "4 As at 2.80 Å, 4 Te (2 at 2.93 and 2 at 2.99 Å), 1 Nb at 3.13 Å and 2 Hf at 3.69 Å", "Nb": "4 As at 2.72 Å, 4 Te (2 at 2.90 and 2 at 2.97 Å) and 1 Hf at 3.13 Å", "As": "2 As at 2.65 and 2.84 Å, 2 Nb at 2.72 Å and 2 Hf at 2.80 Å", "Te1": "2 Hf at 2.93 Å, 2 Nb at 2.97 Å and 4 Te at 3.48 Å", "Te2": "2 Nb at 2.90 Å, 2 Hf at 2.99 Å and 4 Te at 3.48 Å"}, "shortest_distances_of_other_pairs_Å": {"Nb–Nb": 3.69}, "lowest_mixture_of_other_formulas": [{"formula": "NbAs2", "space_group": "C2/m", "share_of_atoms": 0.5, "formation_energy_eV_per_atom": -0.608, "structure_is_from": "the Materials Project"}, {"formula": "HfTe2", "space_group": "P-3m1", "share_of_atoms": 0.5, "formation_energy_eV_per_atom": -0.994, "structure_is_from": "the Materials Project"}], "energy_above_that_mixture_meV_per_atom": 91}, "notes_on_the_results": {"notes": ["Through its 4 As and 4 Te, Hf shares faces with 2 Hf and 1 Nb, edges with 6 Nb, and corners with 2 Hf. Through its 4 As and 4 Te, Nb shares faces with 1 Hf and 2 Nb, edges with 6 Hf, and corners with 2 Nb.", "The formation energy is relative to hcp Hf, bcc Nb, black As (not its usual form) and trigonal Te.", "No lower state came from starting with parallel or opposed spins."]}, "run_times": {"relaxation_and_ground_state": ["The learned potential PET-MAD, first guess at the structure, which DFT may not use (6 atoms): 13 s on 4 vCPUs (AMD EPYC).", "r²SCAN single point, 8 runs: from 10 s (6 atoms, 288 k-points, light settings) to 50 s (12 atoms, 120 k-points, spin-polarised, light settings) on 4 vCPUs (AMD EPYC), summing to 2.9 min.", "r²SCAN single point, 3 runs (12 atoms, spin-polarised, light settings): from 17 s (144 k-points) to 23 s (120 k-points) on 16 vCPUs (AMD EPYC), summing to 62 s.", "r²SCAN relaxation (6 atoms, 320 k-points, 8 steps): 44 s on 4 vCPUs (AMD EPYC).", "r²SCAN relaxation (6 atoms, 800 k-points, 6 steps): 22 s on 16 vCPUs (AMD EPYC).", "r²SCAN single point with band energies (6 atoms, 432 k-points, bands at 258 k-points): 12 s on 16 vCPUs (AMD EPYC).", "r²SCAN single point with density of states (6 atoms, 243 k-points, 1,944-point k-mesh for the density of states): 11 s on 16 vCPUs (AMD EPYC).", "r²SCAN+SOC single point with density of states (6 atoms, 243 k-points, 1,944-point k-mesh for the density of states): 43 s on 16 vCPUs (AMD EPYC).", "Together these used 55 vCPU-minutes."]}}